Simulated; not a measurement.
{"formula": "Na4Bi3VSe8", "space_group": "R-3m", "property": "electric field gradients and quadrupole couplings", "method": {"name": "r²SCAN+rVV10", "program": "dft", "known_error": "In our tests on 74 crystals, none a known magnet or with a U, 83 quadrupole couplings lay typically 10% from the measured ones, but small ones can be far off, and in four salts with nearly degenerate d orbitals Fe's Mössbauer splittings were mostly 1.6 to 3 times too large."}, "notes": ["The gradients are for atoms at rest. Vzz is the tensor's principal value of largest size. A coupling is the size of eQVzz/h, for the isotope's tabulated quadrupole moment Q (Stone, IAEA, INDC(NDS)-0833, 2021, and for Bi arXiv:2503.19488). A site's number counts its element's sites in the structure's order. The gradients are calculated with harder PAW data than usual, which can change the gradients at elements other than Bi by about a tenth.", "Spin–orbit coupling is left out, which can move the gradients at and beside Bi. In our tests it moved some heavy elements' by next to nothing, and Bi's in Bi₂Se₃ by over half.", "The remaining notes are on the crystal's structure and ground state.", "Without spin–orbit coupling, the gap in r²SCAN+rVV10 of a compound of Pb, Bi or Po can be far wider than the real one, as it is in PbTe and Bi₂Te₃.", "r²SCAN+rVV10 can choose the wrong magnetic order, or give one to a crystal that really has none."], "caution": "The crystal's structure or ground state is in some doubt; see the notes after the results.", "values": {"sites": {"Na1": {"Vzz_1e21_V_per_m2": -0.054, "asymmetry": 0.16, "isotope": "23Na", "quadrupole_coupling_size_MHz": 0.136, "highest_NQR_line_MHz": 0.068}, "Na2": {"Vzz_1e21_V_per_m2": 0.194, "asymmetry": 0.76, "isotope": "23Na", "quadrupole_coupling_size_MHz": 0.488, "highest_NQR_line_MHz": 0.266}, "Bi": {"Vzz_1e21_V_per_m2": 5.96, "asymmetry": 0.37, "isotope": "209Bi", "quadrupole_coupling_size_MHz": 60.8, "highest_NQR_line_MHz": 10.0}, "V": {"Vzz_1e21_V_per_m2": 1.11, "asymmetry": 0.75, "isotope": "51V", "quadrupole_coupling_size_MHz": 1.4, "highest_NQR_line_MHz": 0.283}, "Se1": {"Vzz_1e21_V_per_m2": 1.64, "asymmetry": 0.04}, "Se2": {"Vzz_1e21_V_per_m2": -7.41, "asymmetry": 0.41}}}, "structure": {"cell": {"a": 8.186, "c": 20.777}, "sites": [["Na", "3a", 0, 0, 0], ["Na", "9e", 0.5, 0, 0], ["Bi", "9d", 0.5, 0, 0.5], ["V", "3b", 0, 0, 0.5], ["Se", "6c", 0, 0, 0.2492], ["Se", "18h", 0.1527, 0.8473, 0.5752]], "relaxed_in": "r²SCAN+rVV10", "starting_structure": "a calculated one from the Alexandria database"}, "ground_state": {"method": "r²SCAN+rVV10", "program": "dft", "energy_above_hull_meV_per_atom": 30, "magnetic_order": "ferromagnetic", "kind_of_order_is_decided_in_this_method": false}, "notes_on_the_results": {"notes": ["The gradients are those of the magnetic state, whose order, uneven filling of the orbitals or slight distortion can give a site a gradient or an asymmetry that the structure's symmetry forbids. Where it makes a site's atoms differ, the largest is given. Vzz runs from +5.78 to +5.96 at Bi and from −7.41 to −7.02 at Se2. An NQR line leaves out the hyperfine field of that order, which would split it.", "The remaining notes are on the crystal's structure and ground state.", "A distortion to a lower symmetry strains the crystal by up to 0.3% and shifts atoms by up to 0.01 Å, which is averaged out in the structure that is given."]}, "run_times": {"this_property": ["r²SCAN+rVV10 single point with electric field gradients (32 atoms, 60 k-points, spin-polarised, 800 eV cutoff): 11 min on 16 vCPUs (Intel Xeon).", "r²SCAN+rVV10 single point (32 atoms, 60 k-points, spin-polarised): 5.7 min on 16 vCPUs (Intel Xeon).", "Together these used 4.4 vCPU-hours."]}}